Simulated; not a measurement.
{"formula": "Y3AlO6", "space_group": "R-3", "property": "surface energy and band edges", "of": {"face": "(2 1 -3 1)", "terminations": ["2 O, with O at 0.37 Å beneath it as cut", "O, with Al at 0.37 Å beneath it as cut"]}, "method": {"name": "r²SCAN on a slab", "program": "dft"}, "notes": ["The cut parts a slightly buckled plane of atoms, and a face that ends in the whole plane can have very different values.", "The cut breaks 12.3 Y–O (2.26 to 2.33 Å) and 4.5 Al–O (1.94 to 1.98 Å) bonds per nm², for the two new faces together.", "The slab's two sides differ, so its energy and stress are their means, and any pair of numbers is in the order of the terminations.", "The slab is bare and stoichiometric. A learned potential (PET-OMat) chose its cut.", "The remaining notes are on the crystal's structure and ground state.", "The gap in r²SCAN is typically 20 to 30% too narrow, by our tests."], "caution": "Some of these results are doubtful; see the notes after them.", "values": {"mean_surface_energy_J_per_m2": null, "ionisation_energy_eV": null, "electron_affinity_eV": null}, "structure": {"cell": {"a": 9.245, "c": 10.576}, "sites": [["Y", "18f", 0.042, 0.2681, 0.2023], ["Al", "3a", 0, 0, 0], ["Al", "3b", 0, 0, 0.5], ["O", "18f", 0.0273, 0.1809, 0.8911], ["O", "18f", 0.0284, 0.1955, 0.4033]], "relaxed_in": "r²SCAN", "starting_structure": "a calculated one from the Materials Project", "slab": {"atoms": 120, "thickness_A": 17.5, "surface_cell": {"a": 6.4, "b": 14.05, "gamma": 93.5}}}, "ground_state": {"method": "r²SCAN", "program": "dft", "energy_above_hull_meV_per_atom": 59, "magnetic_order": "none"}, "notes_on_the_results": {"notes": ["As cut, the slab has an electric field inside, from a polar cut or from charge that passes between its sides, and it wasn't relaxed. Another termination of this face needn't have one. Such a field tilts a slab's levels, and makes its energy depend on its thickness. So its figures are unreliable, and none is given as a value.", "The remaining notes are on the crystal's structure and ground state.", "Another structure of this formula, one from the Materials Project in space group Cmc2_1, lies 43 meV per atom below the crystal."], "on_the_method": {"known_error": "None applies, since it gives no value."}}, "run_times": {"this_property": ["The learned potential PET-OMat, first guess at the structure, which DFT may not use (20 atoms): 11 s on 4 vCPUs (AMD EPYC).", "The learned potential PET-OMat, screening and relaxations of candidate slabs, 5 runs: from 95 s (at most 128 atoms, 1 face) to 15 min (at most 128 atoms, 14 faces) on 16 vCPUs (AMD EPYC), summing to 33 min.", "r²SCAN single point, 17 runs: from 8 s (40 atoms, 36 k-points) to 5.2 min (120 atoms, 36 k-points, cell with vacuum) on 16 vCPUs (AMD EPYC), summing to 24 min.", "r²SCAN single point, 2 runs (20 atoms): 15 s (52 k-points) and 17 s (72 k-points) on 4 vCPUs (AMD EPYC).", "r²SCAN single point (200 atoms, 35 k-points, cell with vacuum): 9.9 min on 32 vCPUs (AMD EPYC).", "r²SCAN relaxation in a fixed cell, 6 runs (cell with vacuum): from 41 s (120 atoms, 3 k-points, 6 steps) to 2.8 min (200 atoms, 4 k-points, 8 steps) on 16 vCPUs (AMD EPYC), summing to 8.8 min.", "r²SCAN single point with band energies, 3 runs (cell with vacuum): from 2.2 min (180 atoms, 4 k-points, bands at 11 k-points) to 7.2 min (200 atoms, 6 k-points, bands at 17 k-points) on 16 vCPUs (AMD EPYC), summing to 12 min.", "r²SCAN single point with band energies, 2 runs (20 atoms, bands at 1 k-point): 6 s (3×3×3 k-mesh) and 8 s (32 k-points) on 4 vCPUs (AMD EPYC).", "HSE06 single point with band energies, 2 runs (20 atoms, 3×3×3 k-mesh): 14 s (bands at 1 k-point) and 18 s (bands at 2 k-points) on 16 vCPUs (AMD EPYC).", "HSE06 single point, 3 runs (cell with vacuum): from 99 s (120 atoms, 2 k-points) to 1.9 min (80 atoms, 4 k-points) on 16 vCPUs (AMD EPYC), summing to 5.4 min.", "Together these used 28 vCPU-hours.", "These runs were for 4 cuts of its faces together."]}}